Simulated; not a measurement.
{"pair": "Cu–Os", "atomic_numbers": [29, 76], "series": ["Short-range repulsion between Cu and another atom", "Short-range repulsion between Os and another atom"], "about": "The energy of two neutral atoms as they're pushed together, over that of the separate atoms in the same method. It sets how an ion scatters and slows in plasma etching, sputtering and implantation. Each value is that of the lowest electronic state found with the nuclei at rest. A real collision can be too fast to stay in that state, and can eject electrons, and in a solid the neighbours change the last few eV.", "method": "All-electron calculations in PySCF, spin-unrestricted, with scalar relativity (spin-free X2C), Gaussian nuclei, density fitting and no spin–orbit coupling. The basis is Dyall's uncontracted all-electron triple-zeta one, to which we added even-tempered diffuse functions, and d and f functions in its gaps. It has no counterpoise correction. Of the functionals, r²SCAN is the main one, and only ωB97M-V has a term for dispersion.", "search": "At each distance r²SCAN searched the spins and the numbers of filled σ, π, δ and φ orbitals, in the like double-zeta basis, with real orbitals and the symmetry C2v. It moved one electron at a time, tried the neighbouring distances' configurations and orbitals, and tried opposite spins on the two atoms. The other methods ranked up to twelve of its configurations within 2 eV of its lowest, in that basis. Its own lowest few and each of theirs were then run in the triple-zeta basis, where each method gives its lowest. They all start from r²SCAN's orbitals, so they can miss a state that it puts higher or lacks, as where Hartree–Fock would part the two spins further, or slide into another of the same symmetry. No solution's stability was tested, so one may be a saddle point, and too high. For each free atom, up to eight within 2 eV were run in every method. A d-block atom was also run from every high-spin filling of its s and d orbitals, and of their hybrids. Under about 100 eV, Hartree–Fock then made a like search of its own for the pair, and gives the lower of its two results. MP2 and CCSD(T) weren't run on that search's states.", "correlated_methods": "CCSD(T) is unrestricted MP2 in the triple-zeta basis, plus the difference between CCSD(T) and MP2 in the double-zeta one, without its highest empty orbitals. For the pair it's the lowest over the configurations that are lowest in r²SCAN, ωB97M-V or MP2. A run with an amplitude over 0.6 has broken down, and isn't counted, for the pair or for an atom. CCSD(T) also needs the same Hartree–Fock determinant in both bases. So under 100 eV it isn't given where a jump in the difference between their MP2 correlation energies suggests otherwise, as at about 0.2% of points. MP2 and CCSD(T) correlate the outer 19 of the 105 electrons, and are given only at distances where a gap still lies between those and the rest. In MP2 tests of four heavy pairs that freeze shallow shells, that raised the repulsion by up to 4% at 20 to 110 eV, and by up to 16% at a few eV.", "formulas": "ZBL, Kr–C and Molière aren't calculations of this pair. They're the general screened Coulomb formulas that simulators of sputtering and implantation use, with the last two on Firsov's screening length, as in SDTrimSP's manual (Mutzke et al., report IPP 2019-02).", "numerical_checks": "A sample of 89 pairs was searched again, about twice as widely. Atoms with open d shells are the hardest to search, and there is one such atom in 39 of those pairs, and two in 14. Of the sample's 1845 distances, the second search was over 0.05 eV lower at 5 (at worst by 0.08 eV, for Mg–La at 2.2 Å, or 4% of its energy of 2.11 eV), and the first at 4 (at worst by 0.12 eV, for Br–Zr at 2 Å, or 7.1% of its energy of -1.67 eV). At 24 test geometries of 12 pairs, a much finer grid, exact integrals on the same density, and dropping fewer nearly dependent functions each moved r²SCAN's repulsion by at most 0.004 eV, and at most 0.7%.", "lab_check": "This sort of pair hasn't been checked against measurements, which we have only for pairs of noble gases. Pairs of noble gases missed our check against 26 curves of 14 pairs, which were fitted to the scattering of fast beams between 1954 and 1974, and mostly come from one review (Leonas, Sov. Phys. Usp. 15, 266 (1973)). At the middles of those curves, from 0.4 to 78 eV, r²SCAN's closest approach is off by a mean 5.4% (the mark was 5%, the signed mean is +3.7% and the worst 13%), CCSD(T)'s by 5.4% and the ZBL formula's by 9.7%. In its changes between pairs, of a mean 0.61 Å, r²SCAN is off by 21% (the mark was a third), with the right sign in 219 of the 222 over 0.1 Å.", "doubts": ["All the methods lack spin–orbit coupling, which is strong in Os. In rough tests of six pairs with W, Pt, Pb or Bi (smeared r²SCAN without spin, in the double-zeta basis), it raised the repulsion by 8 to 48% at 2 to 5 eV, and moved it by up to 5% near 35 eV, and by at most 0.6% over 200 eV. So the last few eV are probably too low, and the free atom's spin needn't be the real one's.", "Some of these results are doubtful; see the notes after them."], "free_atoms_in_r²SCAN": {"Cu": {"spin": 1, "highest_filled_level_eV": -4.91}, "Os": {"spin": 4, "highest_filled_level_eV": -5.02}}, "energies_eV": [{"distance_Å": 0.35, "r²SCAN": 7748.8, "LDA": 7732.2, "PBE0": 7744.2, "ωB97M-V": 7748.2, "Hartree–Fock": 7748.9, "MP2": 7749.3, "ZBL": 8572.2, "Kr–C": 7832.1, "Molière": 8844.6}, {"distance_Å": 0.4, "r²SCAN": 5233.1, "LDA": 5220.4, "PBE0": 5229.9, "ωB97M-V": 5233.1, "Hartree–Fock": 5232.2, "ZBL": 5918.5, "Kr–C": 5365.9, "Molière": 6336.9}, {"distance_Å": 0.45, "r²SCAN": 3663.3, "LDA": 3653.1, "PBE0": 3661.1, "ωB97M-V": 3663.9, "Hartree–Fock": 3663.0, "ZBL": 4201.4, "Kr–C": 3774.8, "Molière": 4637.7}, {"distance_Å": 0.5, "r²SCAN": 2631.0, "LDA": 2622.6, "PBE0": 2629.5, "ωB97M-V": 2632.1, "Hartree–Fock": 2631.8, "ZBL": 3050.4, "Kr–C": 2714.3, "Molière": 3447.5}, {"distance_Å": 0.6, "r²SCAN": 1395.9, "LDA": 1389.8, "PBE0": 1395.4, "ωB97M-V": 1397.5, "Hartree–Fock": 1397.8, "ZBL": 1694.7, "Kr–C": 1478.8, "Molière": 1969.3}, {"distance_Å": 0.7, "r²SCAN": 753.9, "LDA": 749.8, "PBE0": 753.8, "ωB97M-V": 755.2, "Hartree–Fock": 754.3, "ZBL": 992.4, "Kr–C": 849.6, "Molière": 1160.1}, {"distance_Å": 0.8, "r²SCAN": 426.2, "LDA": 423.1, "PBE0": 426.3, "ωB97M-V": 427.3, "Hartree–Fock": 426.8, "ZBL": 604.3, "Kr–C": 507.2, "Molière": 698.2}, {"distance_Å": 0.9, "r²SCAN": 250.8, "LDA": 248.2, "PBE0": 251.0, "ωB97M-V": 251.8, "Hartree–Fock": 252.4, "MP2": 253.3, "CCSD(T)": 253.1, "ZBL": 379.6, "Kr–C": 311.4, "Molière": 427.0}, {"distance_Å": 1.0, "r²SCAN": 151.2, "LDA": 148.7, "PBE0": 151.6, "ωB97M-V": 152.2, "Hartree–Fock": 154.1, "MP2": 153.0, "CCSD(T)": 153.2, "ZBL": 244.6, "Kr–C": 195.2, "Molière": 264.4}, {"distance_Å": 1.1, "r²SCAN": 92.27, "LDA": 89.84, "PBE0": 92.83, "ωB97M-V": 93.34, "Hartree–Fock": 96.22, "MP2": 93.39, "CCSD(T)": 94.04, "ZBL": 161.3, "Kr–C": 124.3, "Molière": 165.4}, {"distance_Å": 1.2, "r²SCAN": 56.68, "LDA": 54.29, "PBE0": 57.31, "ωB97M-V": 57.81, "Hartree–Fock": 61.36, "MP2": 57.24, "CCSD(T)": 58.12, "ZBL": 108.4, "Kr–C": 80.04, "Molière": 104.3}, {"distance_Å": 1.3, "r²SCAN": 34.91, "LDA": 32.67, "PBE0": 35.6, "ωB97M-V": 36.06, "Hartree–Fock": 40.1, "MP2": 35.1, "CCSD(T)": 36.13, "ZBL": 74.28, "Kr–C": 52.04, "Molière": 66.28}, {"distance_Å": 1.4, "r²SCAN": 21.46, "LDA": 19.42, "PBE0": 22.24, "ωB97M-V": 22.66, "Hartree–Fock": 27.05, "MP2": 21.68, "CCSD(T)": 22.63, "ZBL": 51.73, "Kr–C": 34.08, "Molière": 42.35}, {"distance_Å": 1.5, "r²SCAN": 12.76, "LDA": 11.25, "PBE0": 13.8, "ωB97M-V": 14.31, "Hartree–Fock": 17.76, "MP2": 13.67, "CCSD(T)": 14.26, "ZBL": 36.57, "Kr–C": 22.46, "Molière": 27.2}, {"distance_Å": 1.6, "r²SCAN": 7.079, "LDA": 5.772, "PBE0": 8.044, "ωB97M-V": 8.532, "Hartree–Fock": 11.81, "MP2": 8.406, "CCSD(T)": 8.527, "ZBL": 26.22, "Kr–C": 14.88, "Molière": 17.55}, {"distance_Å": 1.8, "r²SCAN": 1.093, "LDA": 0.043, "PBE0": 1.93, "ωB97M-V": 2.343, "Hartree–Fock": 5.289, "MP2": 2.134, "CCSD(T)": 2.251, "ZBL": 13.96, "Kr–C": 6.607, "Molière": 7.386}, {"distance_Å": 2.0, "r²SCAN": -1.272, "LDA": -2.138, "PBE0": -0.625, "ωB97M-V": -0.29, "Hartree–Fock": 2.112, "MP2": -0.455, "CCSD(T)": -0.405, "ZBL": 7.73, "Kr–C": 2.973, "Molière": 3.148}, {"distance_Å": 2.2, "r²SCAN": -1.983, "LDA": -2.748, "PBE0": -1.485, "ωB97M-V": -1.276, "Hartree–Fock": 0.771, "MP2": -1.319, "CCSD(T)": -1.3, "ZBL": 4.412, "Kr–C": 1.352, "Molière": 1.355}], "closest_approach": {"about": "The turning point of a head-on collision with that energy in the centre-of-mass frame, by interpolating each method's energies.", "values": [{"energy_eV": 1, "distance_Å": {"r²SCAN": 1.805, "LDA": 1.749, "PBE0": 1.853, "ωB97M-V": 1.879, "Hartree–Fock": 2.15, "MP2": 1.865, "CCSD(T)": 1.871, "ZBL": 2.767, "Kr–C": 2.277, "Molière": 2.273}, "formulas'_errors_in_%_of_r²SCAN's_distance": {"ZBL": 53.3, "Kr–C": 26.1, "Molière": 25.9}, "of_the_methods_but_Hartree–Fock": {"spread_in_%_of_r²SCAN's_distance": 7.2, "against_ZBL": "all stop the atoms closer together"}}, {"energy_eV": 3, "distance_Å": {"r²SCAN": 1.714, "LDA": 1.674, "PBE0": 1.75, "ωB97M-V": 1.768, "Hartree–Fock": 1.926, "MP2": 1.759, "CCSD(T)": 1.765, "ZBL": 2.343, "Kr–C": 1.998, "Molière": 2.011}, "formulas'_errors_in_%_of_r²SCAN's_distance": {"ZBL": 36.7, "Kr–C": 16.5, "Molière": 17.3}, "of_the_methods_but_Hartree–Fock": {"spread_in_%_of_r²SCAN's_distance": 5.5, "against_ZBL": "all stop the atoms closer together"}}, {"energy_eV": 10, "distance_Å": {"r²SCAN": 1.543, "LDA": 1.519, "PBE0": 1.561, "ωB97M-V": 1.57, "Hartree–Fock": 1.641, "MP2": 1.566, "CCSD(T)": 1.57, "ZBL": 1.911, "Kr–C": 1.697, "Molière": 1.73}, "formulas'_errors_in_%_of_r²SCAN's_distance": {"ZBL": 23.9, "Kr–C": 10.0, "Molière": 12.1}, "of_the_methods_but_Hartree–Fock": {"spread_in_%_of_r²SCAN's_distance": 3.3, "against_ZBL": "all stop the atoms closer together"}}, {"energy_eV": 30, "distance_Å": {"r²SCAN": 1.331, "LDA": 1.317, "PBE0": 1.336, "ωB97M-V": 1.339, "Hartree–Fock": 1.374, "MP2": 1.332, "CCSD(T)": 1.34, "ZBL": 1.559, "Kr–C": 1.43, "Molière": 1.478}, "formulas'_errors_in_%_of_r²SCAN's_distance": {"ZBL": 17.1, "Kr–C": 7.4, "Molière": 11.0}, "of_the_methods_but_Hartree–Fock": {"spread_in_%_of_r²SCAN's_distance": 1.7, "against_ZBL": "all stop the atoms closer together"}}, {"energy_eV": 100, "distance_Å": {"r²SCAN": 1.084, "LDA": 1.079, "PBE0": 1.085, "ωB97M-V": 1.086, "Hartree–Fock": 1.092, "MP2": 1.086, "CCSD(T)": 1.087, "ZBL": 1.221, "Kr–C": 1.149, "Molière": 1.209}, "formulas'_errors_in_%_of_r²SCAN's_distance": {"ZBL": 12.7, "Kr–C": 6.0, "Molière": 11.6}, "of_the_methods_but_Hartree–Fock": {"spread_in_%_of_r²SCAN's_distance": 0.8, "against_ZBL": "all stop the atoms closer together"}}, {"energy_eV": 300, "distance_Å": {"r²SCAN": 0.866, "LDA": 0.864, "PBE0": 0.866, "ωB97M-V": 0.866, "Hartree–Fock": 0.866, "ZBL": 0.953, "Kr–C": 0.908, "Molière": 0.973}, "formulas'_errors_in_%_of_r²SCAN's_distance": {"ZBL": 10.1, "Kr–C": 4.9, "Molière": 12.5}, "of_the_methods_but_Hartree–Fock": {"spread_in_%_of_r²SCAN's_distance": 0.3, "against_ZBL": "all stop the atoms closer together"}}, {"energy_eV": 1000, "distance_Å": {"r²SCAN": 0.653, "LDA": 0.653, "PBE0": 0.653, "ωB97M-V": 0.654, "Hartree–Fock": 0.654, "ZBL": 0.699, "Kr–C": 0.67, "Molière": 0.729}, "formulas'_errors_in_%_of_r²SCAN's_distance": {"ZBL": 6.9, "Kr–C": 2.5, "Molière": 11.5}, "of_the_methods_but_Hartree–Fock": {"spread_in_%_of_r²SCAN's_distance": 0.2, "against_ZBL": "all stop the atoms closer together"}}, {"energy_eV": 3000, "distance_Å": {"r²SCAN": 0.48, "LDA": 0.4795, "PBE0": 0.4799, "ωB97M-V": 0.48, "Hartree–Fock": 0.48, "ZBL": 0.503, "Kr–C": 0.4845, "Molière": 0.524}, "formulas'_errors_in_%_of_r²SCAN's_distance": {"ZBL": 4.7, "Kr–C": 0.9, "Molière": 9.2}, "of_the_methods_but_Hartree–Fock": {"spread_in_%_of_r²SCAN's_distance": 0.1, "against_ZBL": "all stop the atoms closer together"}}]}, "momentum_transfer_cross_section": {"about": "The classical scattering integral of 1 − cos θ over the impact area, at that energy in the centre-of-mass frame, by our own quadrature. A calculated curve counts only where it's positive, so the pair's attraction is left out. The nuclear stopping is the energy that the moving atom loses to one at rest, integrated over the impact area, and so is that area times half its loss in a head-on collision. It's for the elements' mean masses, and leaves out electronic stopping.", "values": [{"energy_eV": 100, "area_Å²": {"r²SCAN": 4.22, "LDA": 4.16, "PBE0": 4.22, "ωB97M-V": 4.23, "MP2": 4.22, "CCSD(T)": 4.24, "ZBL": 5.42, "Kr–C": 4.74, "Molière": 5.18}, "formulas'_errors_in_%_of_r²SCAN's_area": {"ZBL": 28.5, "Kr–C": 12.4, "Molière": 22.8}, "nuclear_stopping": {"Cu on Os": {"energy_in_the_laboratory_eV": 133, "eV_Å²": {"r²SCAN": 211.0, "ZBL": 271.0}}, "Os on Cu": {"energy_in_the_laboratory_eV": 399, "eV_Å²": {"r²SCAN": 632.0, "ZBL": 812.0}}}}, {"energy_eV": 300, "area_Å²": {"r²SCAN": 2.75, "LDA": 2.74, "PBE0": 2.75, "ωB97M-V": 2.75, "ZBL": 3.37, "Kr–C": 3.04, "Molière": 3.45}, "formulas'_errors_in_%_of_r²SCAN's_area": {"ZBL": 22.4, "Kr–C": 10.6, "Molière": 25.3}, "nuclear_stopping": {"Cu on Os": {"energy_in_the_laboratory_eV": 400, "eV_Å²": {"r²SCAN": 413.0, "ZBL": 506.0}}, "Os on Cu": {"energy_in_the_laboratory_eV": 1198, "eV_Å²": {"r²SCAN": 1240.0, "ZBL": 1510.0}}}}, {"energy_eV": 1000, "area_Å²": {"r²SCAN": 1.6, "LDA": 1.6, "PBE0": 1.6, "ωB97M-V": 1.6, "ZBL": 1.87, "Kr–C": 1.72, "Molière": 2.02}, "formulas'_errors_in_%_of_r²SCAN's_area": {"ZBL": 16.8, "Kr–C": 7.2, "Molière": 26.0}, "nuclear_stopping": {"Cu on Os": {"energy_in_the_laboratory_eV": 1334, "eV_Å²": {"r²SCAN": 802.0, "ZBL": 936.0}}, "Os on Cu": {"energy_in_the_laboratory_eV": 3994, "eV_Å²": {"r²SCAN": 2400.0, "ZBL": 2800.0}}}}, {"energy_eV": 3000, "area_Å²": {"r²SCAN": 0.908, "LDA": 0.906, "PBE0": 0.908, "ωB97M-V": 0.908, "ZBL": 1.01, "Kr–C": 0.933, "Molière": 1.11}, "formulas'_errors_in_%_of_r²SCAN's_area": {"ZBL": 11.0, "Kr–C": 2.7, "Molière": 21.7}, "nuclear_stopping": {"Cu on Os": {"energy_in_the_laboratory_eV": 4002, "eV_Å²": {"r²SCAN": 1360.0, "ZBL": 1510.0}}, "Os on Cu": {"energy_in_the_laboratory_eV": 11981, "eV_Å²": {"r²SCAN": 4080.0, "ZBL": 4530.0}}}}]}, "electronic_states": {"about": "In r²SCAN. The screening is the energy as a share of the bare nuclei's repulsion. The spin is the excess of electrons with one spin over those with the other, or 2S. Where S² is well over S(S + 1), the determinant mixes several spin states, and its spin needn't be the true ground state's. Other methods' spins are given where their lowest configuration's differs. A dipole is positive if the second atom's end is. The next configuration's energy is over the lowest's, and is given only where one that was run lies within 1 eV. It has to differ in its numbers of σ, π, δ or φ electrons, or of doubly filled orbitals.", "values": [{"distance_Å": 0.35, "screening": 0.0855, "electrons": "37 σ, 44 π, 20 δ, 4 φ", "spin": 1, "S²": 0.76, "highest_filled_level_eV": -5.57, "dipole_D": -0.48, "starts_tried": 5}, {"distance_Å": 0.4, "screening": 0.066, "electrons": "37 σ, 44 π, 20 δ, 4 φ", "spin": 1, "S²": 0.76, "highest_filled_level_eV": -5.43, "dipole_D": 1.27, "starts_tried": 5}, {"distance_Å": 0.45, "screening": 0.0519, "electrons": "37 σ, 44 π, 20 δ, 4 φ", "spin": 1, "S²": 0.76, "highest_filled_level_eV": -5.46, "dipole_D": 2.5, "starts_tried": 7}, {"distance_Å": 0.5, "screening": 0.0414, "electrons": "37 σ, 44 π, 20 δ, 4 φ", "spin": 1, "S²": 0.76, "highest_filled_level_eV": -5.42, "dipole_D": 3.78, "starts_tried": 7}, {"distance_Å": 0.6, "screening": 0.0264, "electrons": "38 σ, 43 π, 20 δ, 4 φ", "spin": 1, "S²": 1.17, "highest_filled_level_eV": -4.95, "dipole_D": 2.68, "next_configuration_eV": 0.46, "starts_tried": 12}, {"distance_Å": 0.7, "screening": 0.0166, "electrons": "38 σ, 43 π, 20 δ, 4 φ", "spin": 1, "S²": 0.78, "highest_filled_level_eV": -4.36, "dipole_D": 3.05, "spin_in_other_methods": {"Hartree–Fock": 3}, "next_configuration_eV": 0.09, "starts_tried": 17}, {"distance_Å": 0.8, "screening": 0.0107, "electrons": "39 σ, 42 π, 20 δ, 4 φ", "spin": 3, "S²": 3.76, "highest_filled_level_eV": -4.72, "dipole_D": 0.91, "spin_in_other_methods": {"LDA": 1}, "next_configuration_eV": 0.04, "starts_tried": 18}, {"distance_Å": 0.9, "screening": 0.00711, "electrons": "39 σ, 42 π, 20 δ, 4 φ", "spin": 3, "S²": 3.76, "highest_filled_level_eV": -4.77, "dipole_D": 0.93, "spin_in_other_methods": {"LDA": 1}, "next_configuration_eV": 0.14, "starts_tried": 19}, {"distance_Å": 1.0, "screening": 0.00476, "electrons": "39 σ, 42 π, 20 δ, 4 φ", "spin": 3, "S²": 3.76, "highest_filled_level_eV": -4.79, "dipole_D": 0.86, "spin_in_other_methods": {"LDA": 1}, "next_configuration_eV": 0.17, "starts_tried": 18}, {"distance_Å": 1.1, "screening": 0.0032, "electrons": "39 σ, 42 π, 20 δ, 4 φ", "spin": 3, "S²": 3.76, "highest_filled_level_eV": -4.75, "dipole_D": 0.73, "spin_in_other_methods": {"LDA": 1}, "next_configuration_eV": 0.1, "starts_tried": 17}, {"distance_Å": 1.2, "screening": 0.00214, "electrons": "38 σ, 43 π, 20 δ, 4 φ", "spin": 1, "S²": 0.78, "highest_filled_level_eV": -4.09, "dipole_D": 1.95, "spin_in_other_methods": {"Hartree–Fock": 3}, "next_configuration_eV": 0.01, "starts_tried": 18}, {"distance_Å": 1.3, "screening": 0.00143, "electrons": "38 σ, 43 π, 20 δ, 4 φ", "spin": 1, "S²": 0.77, "highest_filled_level_eV": -4.12, "dipole_D": 1.49, "spin_in_other_methods": {"Hartree–Fock": 3}, "next_configuration_eV": 0.11, "starts_tried": 18}, {"distance_Å": 1.4, "screening": 0.000947, "electrons": "38 σ, 43 π, 20 δ, 4 φ", "spin": 1, "S²": 1.19, "highest_filled_level_eV": -4.16, "dipole_D": 1.12, "spin_in_other_methods": {"Hartree–Fock": 5}, "next_configuration_eV": 0.16, "starts_tried": 19}, {"distance_Å": 1.5, "screening": 0.000603, "electrons": "39 σ, 43 π, 19 δ, 4 φ", "spin": 3, "S²": 3.78, "highest_filled_level_eV": -4.25, "dipole_D": 0.79, "spin_in_other_methods": {"LDA": 1, "ωB97M-V": 1, "Hartree–Fock": 5, "MP2": 1, "CCSD(T)": 1}, "next_configuration_eV": 0.16, "starts_tried": 24}, {"distance_Å": 1.6, "screening": 0.000357, "electrons": "39 σ, 43 π, 19 δ, 4 φ", "spin": 3, "S²": 3.79, "highest_filled_level_eV": -4.12, "dipole_D": 0.41, "spin_in_other_methods": {"Hartree–Fock": 5, "MP2": 5}, "next_configuration_eV": 0.29, "starts_tried": 24}, {"distance_Å": 1.8, "screening": 6.2e-05, "electrons": "39 σ, 43 π, 19 δ, 4 φ", "spin": 3, "S²": 3.8, "highest_filled_level_eV": -3.99, "dipole_D": -0.19, "spin_in_other_methods": {"Hartree–Fock": 5}, "next_configuration_eV": 0.03, "starts_tried": 20}, {"distance_Å": 2.0, "screening": -8.01e-05, "electrons": "39 σ, 44 π, 18 δ, 4 φ", "spin": 3, "S²": 3.8, "highest_filled_level_eV": -3.94, "dipole_D": 0.04, "spin_in_other_methods": {"Hartree–Fock": 5}, "next_configuration_eV": 0.02, "starts_tried": 22}, {"distance_Å": 2.2, "screening": -0.000137, "electrons": "39 σ, 44 π, 18 δ, 4 φ", "spin": 3, "S²": 3.8, "highest_filled_level_eV": -3.95, "dipole_D": -0.27, "spin_in_other_methods": {"Hartree–Fock": 5}, "next_configuration_eV": 0.01, "starts_tried": 23}]}, "convergence_with_the_basis": [{"distance_Å": 0.5, "r²SCAN_eV": {"double_zeta": 2670.8, "triple_zeta": 2631.0, "quadruple_zeta": 2626.3}, "triple_over_quadruple_in_%": 0.2}, {"distance_Å": 0.9, "r²SCAN_eV": {"double_zeta": 255.5, "triple_zeta": 250.8, "quadruple_zeta": 249.8}, "triple_over_quadruple_in_%": 0.4}, {"distance_Å": 1.3, "r²SCAN_eV": {"double_zeta": 35.64, "triple_zeta": 34.91, "quadruple_zeta": 34.64}, "triple_over_quadruple_in_%": 0.8}, {"distance_Å": 1.6, "r²SCAN_eV": {"double_zeta": 7.296, "triple_zeta": 7.079, "quadruple_zeta": 7.031}, "triple_over_quadruple_in_%": 0.7}], "against_VASP": {"about": "How close VASP's PAW files can come. These are other runs than those above: r²SCAN without spin and with Fermi smearing of 0.3 eV, for the pair and its atoms, so that both codes treat spin and occupations alike. The values are free energies. VASP had its PBE-made files, a cubic box of 11 Å and the stated cutoff. Its error is against PySCF with all electrons, and includes those of its frozen cores, its overlapping spheres, its cutoff and its box, and that of PySCF's basis. The box's reached 3.5% in tests with Cs, at 3 eV. VASP's error is given as a percentage only where the all-electron repulsion is over 3 eV. A null is a run that didn't converge or finish, as VASP's may not where its spheres overlap far.", "values": [{"distance_Å": 1.0, "all_electrons_eV": 149.4, "VASP_eV": {"Cu and Os at 400 eV": 84.9, "Cu_pv and Os_pv at 400 eV": 193.4, "Cu_sv_GW and Os_sv_GW at 900 eV": 198.6}, "error_in_%": {"Cu and Os at 400 eV": -43.2, "Cu_pv and Os_pv at 400 eV": 29.5, "Cu_sv_GW and Os_sv_GW at 900 eV": 32.9}}, {"distance_Å": 1.1, "all_electrons_eV": 90.35, "VASP_eV": {"Cu and Os at 400 eV": 53.06, "Cu_pv and Os_pv at 400 eV": 119.1, "Cu_sv_GW and Os_sv_GW at 900 eV": 113.4}, "error_in_%": {"Cu and Os at 400 eV": -41.3, "Cu_pv and Os_pv at 400 eV": 31.8, "Cu_sv_GW and Os_sv_GW at 900 eV": 25.5}}, {"distance_Å": 1.2, "all_electrons_eV": 54.65, "VASP_eV": {"Cu and Os at 400 eV": 33.85, "Cu_pv and Os_pv at 400 eV": 72.9, "Cu_sv_GW and Os_sv_GW at 900 eV": 64.06}, "error_in_%": {"Cu and Os at 400 eV": -38.1, "Cu_pv and Os_pv at 400 eV": 33.4, "Cu_sv_GW and Os_sv_GW at 900 eV": 17.2}}, {"distance_Å": 1.3, "all_electrons_eV": 32.84, "VASP_eV": {"Cu and Os at 400 eV": 22.06, "Cu_pv and Os_pv at 400 eV": 43.24, "Cu_sv_GW and Os_sv_GW at 900 eV": 36.34}, "error_in_%": {"Cu and Os at 400 eV": -32.8, "Cu_pv and Os_pv at 400 eV": 31.6, "Cu_sv_GW and Os_sv_GW at 900 eV": 10.6}}, {"distance_Å": 1.4, "all_electrons_eV": 19.38, "VASP_eV": {"Cu and Os at 400 eV": 14.28, "Cu_pv and Os_pv at 400 eV": 24.73, "Cu_sv_GW and Os_sv_GW at 900 eV": 20.74}, "error_in_%": {"Cu and Os at 400 eV": -26.3, "Cu_pv and Os_pv at 400 eV": 27.6, "Cu_sv_GW and Os_sv_GW at 900 eV": 7.0}}, {"distance_Å": 1.5, "all_electrons_eV": 10.93, "VASP_eV": {"Cu and Os at 400 eV": 8.753, "Cu_pv and Os_pv at 400 eV": 13.58, "Cu_sv_GW and Os_sv_GW at 900 eV": 11.55}, "error_in_%": {"Cu and Os at 400 eV": -19.9, "Cu_pv and Os_pv at 400 eV": 24.2, "Cu_sv_GW and Os_sv_GW at 900 eV": 5.6}}, {"distance_Å": 1.6, "all_electrons_eV": 5.53, "VASP_eV": {"Cu and Os at 400 eV": 4.662, "Cu_pv and Os_pv at 400 eV": 6.818, "Cu_sv_GW and Os_sv_GW at 900 eV": 5.819}, "error_in_%": {"Cu and Os at 400 eV": -15.7, "Cu_pv and Os_pv at 400 eV": 23.3, "Cu_sv_GW and Os_sv_GW at 900 eV": 5.2}}, {"distance_Å": 1.8, "all_electrons_eV": -0.186, "VASP_eV": {"Cu and Os at 400 eV": -0.314, "Cu_pv and Os_pv at 400 eV": 0.12, "Cu_sv_GW and Os_sv_GW at 900 eV": -0.148}}, {"distance_Å": 2.0, "all_electrons_eV": -2.37, "VASP_eV": {"Cu and Os at 400 eV": -2.363, "Cu_pv and Os_pv at 400 eV": -2.296, "Cu_sv_GW and Os_sv_GW at 900 eV": -2.38}}, {"distance_Å": 2.2, "all_electrons_eV": -2.955, "VASP_eV": {"Cu and Os at 400 eV": -2.93, "Cu_pv and Os_pv at 400 eV": -2.927, "Cu_sv_GW and Os_sv_GW at 900 eV": -2.965}}, {"distance_Å": 2.4, "all_electrons_eV": -2.853, "VASP_eV": {"Cu and Os at 400 eV": -2.828, "Cu_pv and Os_pv at 400 eV": -2.831, "Cu_sv_GW and Os_sv_GW at 900 eV": -2.856}}]}, "notes_on_the_results": {"doubts": ["CCSD(T) gave no result at 0.35 Å, as it or its Hartree–Fock run didn't converge, or its frozen orbitals had no gap above them in the smaller basis.", "At 1.6 Å a coupled-cluster amplitude is over 0.25, so one determinant describes the pair poorly, and MP2 and CCSD(T) are less sure there."]}, "run_times": ["a free atom's levels in PySCF, in r²SCAN and then Hartree–Fock, to choose its frozen core, 2 runs (1 atoms): 3 to 20 s each on 16 vCPUs (AMD EPYC).", "all-electron runs of a free atom in PySCF: a search of its configurations in r²SCAN, and then LDA, PBE0, ωB97M-V, Hartree–Fock, MP2 and CCSD(T), 2 runs (1 atoms): 24 to 340 s each on 16 vCPUs (AMD EPYC, Intel Xeon).", "all-electron runs of the pair at each distance in PySCF: a search of its configurations in r²SCAN, and then LDA, PBE0, ωB97M-V, Hartree–Fock, MP2 and CCSD(T) (2 atoms): 9,788 s on 32 vCPUs (Intel Xeon).", "a search of the pair's configurations, in all-electron Hartree–Fock in PySCF (2 atoms): 4,302 s on 32 vCPUs (AMD EPYC).", "all-electron runs of a free atom in PySCF, from each high-spin filling of its s and d orbitals: r²SCAN, LDA, PBE0, ωB97M-V, Hartree–Fock, MP2 and CCSD(T), 2 runs (1 atoms): 27 to 631 s each on 16 vCPUs (AMD EPYC).", "all-electron r²SCAN single points without spin in PySCF, of the pair and its atoms (2 atoms): 330 s on 16 vCPUs (AMD EPYC)."]}